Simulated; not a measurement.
{"formula": "CsPd2Cl8", "space_group": "P2/m", "property": "orbital make-up of the electronic states", "method": {"name": "r²SCAN+rVV10, with Löwdin's projections of the states", "program": "our DFT code", "known_error": "In our tests on 61 crystals, our DFT code and VASP agreed within 0.05 eV on a centre and 1 point on a share nine times in ten, but another choice of orbitals often changes a share by 10 to 60% of itself, and typically moves a centre by 0.1 eV, or by 0.3 for an early metal's d and 0.7 for a metal's p."}, "notes": ["Our DFT code projects the states on free atoms' orbitals, made orthogonal by Löwdin's method, and our own script averages over energy, so counts and shares are approximate.", "A shell's centre is the mean energy of the middle 80% of its filled states, over all its element's atoms, and its marks are the means around their 10% and 90% points. Its count includes its share of the bonds, so a formally empty shell has one too.", "Energies are from the Fermi level, and states are counted down to −12 eV, or −17 for Cs 5p and Cl 3p. A shell may have gaps between its marks, so its centre is a mean and needn't be a level. Weight in a distant band can pull a mark far out, and the centre too.", "Densities of states are of both spins, and are converged to about 5%, except beside narrow peaks and in dips. Those at the Fermi level are averaged over about 0.1 eV, so beside a steep edge they take in its tail.", "The empty d shell of Cs isn't projected on, though those of Ca, Sr and Ba are. So the other atoms' figures take in part of that weight, and can read up to about a fifth higher than they would beside one of those three.", "The rest of the states lies in shells that aren't named, such as most elements' outer s, or in no orbital, as between the atoms. Most metals' empty p shells aren't projected on, so their neighbours' counts and shares take in part of that weight.", "These states are calculated without spin–orbit coupling, which would split Cs 5p."], "caution": "The crystal's structure or ground state is in some doubt; see the notes after the results.", "values": {"filled_shells": {"Cs 5p": {"electrons_per_atom": 6.0, "centre_eV": -6.3, "lower_mark_eV": -6.5, "upper_mark_eV": -5.7}, "Pd 4d": {"electrons_per_atom": 8.4, "centre_eV": -3.39, "lower_mark_eV": -5.2, "upper_mark_eV": -0.9}, "Cl 3p": {"electrons_per_atom": 5.3, "centre_eV": -2.08, "lower_mark_eV": -4.8, "upper_mark_eV": -0.6}}, "states_at_the_fermi_level_per_eV_per_atom": 0.1, "mean_states_per_eV_per_atom_in_ranges_from_the_fermi_level": {"−1.5 to 0 eV": 1.49, "−0.3 to 0 eV": 0.17, "0 to 0.3 eV": 0.1, "0 to 1.5 eV": 0.22}, "shares_at_the_fermi_level_percent": {"Cl 3p": 63, "Pd 4d": 32, "the rest": 6}, "states_at_the_fermi_level_per_eV_per_atom_of_its_element": {"Pd 4d": 0.18, "Cl 3p": 0.09}}, "structure": {"cell": {"a": 6.4, "b": 4.862, "c": 10, "beta": 94.43}, "sites": [["Cs", "1a", 0, 0, 0], ["Pd", "2n", 0.4519, 0.5, 0.6673], ["Cl", "2m", 0.4725, 0, 0.6916], ["Cl", "2n", 0.1481, 0.5, 0.7745], ["Cl", "2n", 0.2524, 0.5, 0.4602], ["Cl", "2n", 0.3461, 0.5, 0.1322]], "relaxed_in": "r²SCAN+rVV10", "starting_structure": "a calculated one from the Alexandria database"}, "ground_state": {"method": "r²SCAN+rVV10", "program": "our DFT code", "energy_above_hull_meV_per_atom": 77, "magnetic_order": "none"}, "notes_on_the_results": {"notes": ["Within 1.5 eV of the Fermi level the density of states, per eV and atom and averaged over about 0.1 eV, is highest (2.59) at −0.70 eV. It stays above half of that from −1.38 to −0.48 eV. Within 1.5 eV of the Fermi level it is lowest (0.094) at +0.40 eV.", "The remaining notes are on the crystal's structure and ground state.", "In our runs, under 1% of the halogen-rich crystals that began from a measured structure were metals without moments. So the real crystal may distort, split its valences or take moments, and have a gap, though HSE06 seldom opened one in such a metal's own structure."]}, "run_times": {"this_property": ["Our DFT code, r²SCAN+rVV10 single point with density of states (11 atoms, 168 k-points, 1,078-point k-mesh for the density of states): 78 s on 16 vCPUs (Intel Xeon)."]}}